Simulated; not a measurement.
{"formula": "La4Au2In5", "space_group": "P2/m", "property": "plasma frequency and Fermi velocity", "method": {"name": "r²SCAN", "program": "The DFT code and BoltzTraP2 26.3.1", "known_error": "In our tests on 28 metals, its plasma frequencies missed the measured ones by 13% in the median and were mostly too high, most of all in the magnets Fe and FeSn, at 1.7 and 2.6 times the measured."}, "notes": ["BoltzTraP2 interpolated the bands from 1395 irreducible k-points. The sums over the Fermi surface are at 300 K, without spin–orbit coupling. The plasma frequency is Drude's, unscreened. All electrons are taken to have one mean free path λ, which isn't calculated. Correlations that make electrons heavier are left out."], "values": {"plasma_frequency_eV": 3.35, "rms_fermi_velocity_1e5_m_per_s": 3.99, "resistivity_times_mean_free_path_1e-16_ohm_m2": 18.8, "lowest_plasma_frequency_eV": 2.5, "highest_plasma_frequency_eV": 4.28, "resistivity_times_mean_free_path_along_best_axis_1e-16_ohm_m2": 12.4, "resistivity_times_mean_free_path_along_worst_axis_1e-16_ohm_m2": 29.9}, "structure": {"cell": {"a": 7.983, "b": 3.782, "c": 10.281, "beta": 94.61}, "sites": [["La", "2m", 0.2499, 0, 0.5551], ["La", "2m", 0.3301, 0, 0.1277], ["Au", "2n", 0.4353, 0.5, 0.3628], ["In", "1b", 0, 0.5, 0], ["In", "2n", 0.0508, 0.5, 0.3011], ["In", "2n", 0.3066, 0.5, 0.8406]], "relaxed_in": "r²SCAN", "starting_structure": "a calculated one from the Alexandria database"}, "ground_state": {"method": "r²SCAN", "program": "dft", "energy_above_hull_meV_per_atom": 89, "magnetic_order": "none"}, "notes_on_the_results": {"notes": ["The plasma frequency is 4.28 eV along b, 3.00 at 2° from [10−1] and 2.50 at 12° from [101], with a root mean square of 3.35. On their own k-mesh, these sums have 0.76 states per eV and atom at the Fermi level.", "The resistivity times λ is 12.4 × 10⁻¹⁶ Ω m² along b, 22.3 at 3° from [10−1] and 29.9 at 12° from [101], with a harmonic mean of 18.8."]}, "run_times": {"this_property": ["r²SCAN single point with band energies, 7 runs (11 atoms, 144 k-points): from 11 s (bands at 198 k-points) to 95 s (bands at 1,395 k-points) on 16 vCPUs, summing to 3.8 min.", "BoltzTraP2, band interpolation and Boltzmann transport, 4 runs (11 atoms, 9 bands): from 3 s (74 irreducible k-points) to 9 s (1,395 irreducible k-points) on 4 vCPUs (AMD EPYC), summing to 21 s.", "Together these used 63 vCPU-minutes."]}}